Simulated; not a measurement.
{"material": "amorphous Zr₈₈Ti₁₂ oxide", "family": "optical oxide films and glasses", "design": {"base": "Zr", "second": "Ti", "second_percent": 12, "third": null, "third_percent": 0, "fourth": null, "fourth_percent": 0}, "nominal_atomic_percent": {"O": 66.67, "Ti": 4.0, "Zr": 29.33}, "method": "One cell of this glass, which learned potentials quenched from the melt and DFT then relaxed. One cell's values scatter about the glass's. Springs kept the hot anions from pairing. So fast a quench leaves more disorder than a real glass has, and the composition may really crystallise or unmix. VASP then calculated the cells in r²SCAN+rVV10 at one k-point, without spin. A cell counts as relaxed if no force is over 0.15 eV/Å. A learned potential proposes how the ions follow a strain or a field, and directions in which it slides are pinned. That can leave one cell's modulus a fifth too high. The moduli are Voigt's averages, an upper bound. Neighbours are counted within 1.32 times the cation's usual distance to its three nearest anions, and their means are over the cations. The mean bond length averages each kind of bond's median. The formation energy is from the elements' crystals and molecules, whose runs had their own cutoff and k-meshes, with no correction. The electrons' responses are plain r²SCAN's. The spectrum is of independent electrons on a finer mesh, with the empty bands raised by HSE06's shift. Tauc's line is fitted where α is 30,000 to 200,000 per cm, and no gap is given where it ends well below the cells' lowest transitions. The index is at 633 nm, from ε∞ in a finite field, with that spectrum's dispersion.", "check_against_measurements": {"summary": "Against measurements on dense films and bulk glasses of oxides and oxynitrides, this method's mean error, and its root-mean-square error in a change, were: density 1% low and 5% (45 cases); Young's modulus 18% low and 21% (29 cases); index 1% high and 3% (34 cases); dielectric constant κ 3% low and 37% (76 cases); Tauc gap 13% low and 23% (31 cases, and 1 with no value). Over amorphous materials of all sorts, they were 1% high and 2% for 50 bond lengths, and 1% high and 13% for 53 coordination numbers. No formation energy or thermal conductivity was compared.", "properties": {"density": {"bar": "met", "least_change_taken_as_resolved": "12%"}, "Young's modulus": {"bar": "missed, with an error in a change of 21% (23% among films), against a bar of 11% and 64% for predicting no change", "least_change_taken_as_resolved": "26%"}, "refractive index": {"bar": "missed, with an error in a change of 4.1% among films, against a bar of 3.5% and 19% for predicting no change", "least_change_taken_as_resolved": "7%"}, "dielectric constant κ": {"bar": "missed, with an error in a change of 37% (45% among films), against a bar of 15% and 90% for predicting no change", "least_change_taken_as_resolved": "57%"}, "Tauc gap": {"bar": "missed, with an error in a change of 23%, against a bar of 9% and 39% for predicting no change", "least_change_taken_as_resolved": "26%"}, "mean bond length": {"bar": "missed, with an error in a change of 2.7% among films, against a bar of 2% and 22% for predicting no change", "least_change_taken_as_resolved": "4%"}, "mean coordination number": {"bar": "missed, with an error in a change of 13% (15% among films), against a bar of 10% and 69% for predicting no change", "least_change_taken_as_resolved": "17%"}}}, "known_limit": "In the comparison with measurements, five of nine films with much La or Zr had a calculated κ of 1.6 to 1.8 times the measured one, though two of LaLuO₃ had a third too little. So a rise in κ that comes from adding either may not be real.", "atoms_in_the_cell": {"O": 66, "Ti": 4, "Zr": 29}, "density_g_per_cm3": 5.242, "youngs_modulus_gpa": 143.417, "mean_coordination": 6.394, "mean_bond_length_angstrom": 2.109, "formation_energy_ev_per_atom": -3.624, "bulk_modulus_gpa": 136.469, "shear_modulus_gpa": 54.126, "failures": [], "structure_from_the_learned_potential": {"cubic_cell_side_angstrom": 10.724, "positions_angstrom": {"O": [[6.85, 2.083, 1.957], [4.487, 2.973, 4.259], [6.293, 8.735, 5.374], [9.074, 1.733, 4.037], [9.605, 2.508, 1.466], [1.612, 3.226, 8.65], [5.245, 8.76, 9.872], [5.647, 5.646, 10.279], [6.214, 0.809, 4.496], [9.817, 5.896, 6.615], [4.672, 1.332, 6.443], [3.183, 0.411, 4.376], [5.422, 9.413, 2.954], [10.436, 8.125, 8.113], [7.523, 7.932, 8.254], [7.486, 2.523, 6.701], [5.71, 6.786, 3.14], [7.492, 0.039, 8.878], [10.642, 10.232, 2.872], [4.689, 0.79, 2.028], [5.05, 6.397, 7.956], [10.717, 5.272, 8.999], [2.842, 5.032, 7.494], [2.559, 8.396, 2.515], [7.301, 7.614, 1.272], [4.294, 3.219, 9.315], [9.048, 7.55, 3.281], [9.982, 0.642, 7.778], [2.658, 8.945, 10.442], [1.816, 3.089, 5.952], [3.368, 5.216, 2.886], [2.293, 0.139, 2.006], [7.568, 5.286, 7.732], [0.413, 8.507, 5.088], [1.023, 4.525, 0.899], [6.358, 4.672, 2.11], [3.13, 8.709, 5.277], [2.837, 5.742, 10.536], [0.058, 10.661, 10.559], [9.785, 2.56, 9.485], [7.981, 9.976, 3.08], [10.02, 3.276, 6.686], [2.858, 7.842, 8.176], [3.889, 2.962, 1.163], [1.483, 1.997, 0.139], [8.852, 9.816, 5.727], [4.228, 0.39, 10.309], [6.873, 2.784, 9.625], [8.725, 5.768, 10.371], [4.786, 9.516, 7.286], [1.354, 10.013, 8.327], [0.389, 0.442, 5.246], [7.671, 6.454, 5.256], [2.783, 1.136, 8.171], [9.072, 4.996, 1.823], [0.565, 6.364, 2.914], [5.22, 3.767, 6.852], [0.589, 7.337, 0.567], [4.351, 7.335, 1.083], [9.174, 8.367, 10.383], [1.438, 6.06, 5.664], [6.962, 3.81, 4.526], [1.242, 2.311, 3.126], [4.818, 6.206, 5.468], [9.687, 4.321, 4.345], [6.645, 10.593, 0.713]], "Ti": [[5.988, 6.322, 1.296], [5.911, 2.316, 5.536], [6.504, 0.292, 2.576], [9.337, 10.65, 4.19]], "Zr": [[10.569, 9.675, 6.746], [3.159, 6.827, 6.434], [10.4, 6.624, 4.623], [9.44, 6.984, 1.355], [5.415, 1.852, 0.249], [9.114, 6.603, 8.592], [3.386, 2.891, 7.309], [1.801, 9.667, 3.884], [0.819, 1.294, 9.001], [3.502, 9.996, 8.703], [8.318, 1.717, 8.367], [0.546, 8.818, 9.913], [7.24, 9.209, 10.03], [3.267, 1.954, 2.962], [5.074, 4.967, 3.859], [4.723, 10.126, 5.391], [4.084, 7.066, 9.664], [2.244, 6.438, 1.751], [10.007, 4.139, 0.074], [0.81, 4.708, 7.249], [5.933, 4.397, 8.679], [2.576, 3.723, 10.492], [8.169, 3.464, 2.747], [7.087, 8.094, 3.632], [6.449, 7.205, 6.69], [0.195, 2.518, 4.908], [3.927, 9.588, 1.299], [8.372, 4.395, 5.977], [0.348, 1.072, 1.565]]}}, "structure_relaxed_by_dft": {"cubic_cell_side_angstrom": 10.723, "positions_angstrom": {"O": [[6.848, 2.083, 1.949], [4.489, 2.965, 4.268], [6.302, 8.742, 5.368], [9.076, 1.738, 4.041], [9.592, 2.507, 1.464], [1.617, 3.224, 8.641], [5.231, 8.769, 9.883], [5.648, 5.654, 10.277], [6.217, 0.809, 4.492], [9.808, 5.893, 6.621], [4.683, 1.316, 6.443], [3.182, 0.401, 4.374], [5.425, 9.408, 2.947], [10.416, 8.127, 8.104], [7.511, 7.917, 8.275], [7.491, 2.52, 6.688], [5.741, 6.77, 3.145], [7.503, 0.027, 8.891], [10.637, 10.228, 2.871], [4.694, 0.792, 2.032], [5.039, 6.406, 7.954], [0.004, 5.272, 9.007], [2.855, 5.021, 7.491], [2.559, 8.402, 2.504], [7.293, 7.62, 1.258], [4.296, 3.215, 9.313], [9.054, 7.558, 3.272], [9.985, 0.661, 7.758], [2.659, 8.94, 10.44], [1.825, 3.09, 5.938], [3.378, 5.205, 2.887], [2.289, 0.155, 2.004], [7.56, 5.283, 7.731], [0.406, 8.516, 5.087], [1.028, 4.548, 0.908], [6.351, 4.66, 2.103], [3.132, 8.699, 5.27], [2.856, 5.734, 10.547], [0.08, 10.655, 10.564], [9.775, 2.552, 9.482], [7.977, 9.988, 3.082], [10.023, 3.279, 6.683], [2.833, 7.84, 8.187], [3.879, 2.96, 1.165], [1.446, 2.037, 0.138], [8.85, 9.823, 5.726], [4.225, 0.393, 10.312], [6.869, 2.792, 9.61], [8.727, 5.76, 10.368], [4.769, 9.484, 7.279], [1.344, 10.013, 8.325], [0.397, 0.445, 5.238], [7.677, 6.467, 5.259], [2.78, 1.129, 8.168], [9.082, 4.999, 1.827], [0.587, 6.365, 2.942], [5.219, 3.762, 6.843], [0.593, 7.331, 0.57], [4.355, 7.334, 1.092], [9.184, 8.371, 10.389], [1.428, 6.075, 5.692], [6.954, 3.814, 4.527], [1.24, 2.311, 3.129], [4.822, 6.214, 5.465], [9.674, 4.329, 4.341], [6.635, 10.594, 0.708]], "Ti": [[5.982, 6.321, 1.294], [5.92, 2.308, 5.534], [6.504, 0.296, 2.559], [9.337, 10.654, 4.191]], "Zr": [[10.578, 9.68, 6.749], [3.159, 6.836, 6.44], [10.388, 6.62, 4.63], [9.438, 6.984, 1.344], [5.419, 1.859, 0.244], [9.117, 6.585, 8.58], [3.382, 2.877, 7.295], [1.804, 9.657, 3.883], [0.811, 1.295, 9.001], [3.5, 9.993, 8.712], [8.31, 1.713, 8.366], [0.552, 8.803, 9.906], [7.238, 9.186, 10.035], [3.268, 1.955, 2.964], [5.082, 4.961, 3.868], [4.725, 10.125, 5.388], [4.074, 7.073, 9.67], [2.238, 6.428, 1.761], [10.018, 4.13, 0.082], [0.817, 4.704, 7.254], [5.916, 4.405, 8.672], [2.584, 3.723, 10.484], [8.166, 3.47, 2.741], [7.096, 8.101, 3.626], [6.44, 7.221, 6.69], [0.196, 2.519, 4.907], [3.933, 9.586, 1.299], [8.369, 4.398, 5.978], [0.348, 1.066, 1.567]]}}, "run_times": ["melt and quench on the learned potential PET-MAD-S 1.6 (with VASP's single points, to correct its pressure), 6 runs (99 atoms): 3,525 to 5,193 s each on 4 vCPUs (Intel Xeon).", "r²SCAN+rVV10 relaxation in VASP, 6 runs (99 atoms): 268 to 583 s each on 16 vCPUs (AMD EPYC, Intel Xeon).", "r²SCAN response to a field in VASP, 4 runs (99 atoms): 1,448 to 2,965 s each on 16 vCPUs (AMD EPYC).", "r²SCAN+rVV10 force constants in VASP, 4 runs (99 atoms): 513 to 1,031 s each on 16 vCPUs (AMD EPYC, Intel Xeon).", "r²SCAN+rVV10 elastic constants in VASP, 6 runs (99 atoms): 944 to 2,569 s each on 16 vCPUs (AMD EPYC, Intel Xeon).", "HSE06 levels in VASP, 4 runs (99 atoms): 163 to 235 s each on 16 vCPUs (AMD EPYC, Intel Xeon).", "r²SCAN optical spectrum in VASP, 4 runs (99 atoms): 522 to 876 s each on 16 vCPUs (AMD EPYC, Intel Xeon)."]}